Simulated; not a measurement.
{"formula": "Lu6Ge4O17", "space_group": "P2/c", "property": "refractive index and optical absorption", "method": {"name": "r²SCAN by independent particles, moved to HSE06's gap, without excitons, local fields, phonons or spin–orbit coupling", "program": "dft", "known_error": "In our tests on 54 crystals with direct gaps over 1.2 eV, it missed the refractive index measured below the gap by 3% on average, while Abbe numbers were about a quarter too high, and absorption near the edge was often only half the measured."}, "notes": ["r²SCAN puts lutetium's filled 4f level too high, so it may form the valence top here or mix into it, where a real crystal's doesn't.", "The remaining notes are on the crystal's structure and ground state.", "The gap in r²SCAN is typically 20 to 30% too narrow, by our tests."], "values": {"refractive_index_at_long_wavelengths": 1.82, "electronic_permittivity": 3.3, "refractive_index_at_589_nm": 1.84, "birefringence_at_long_wavelengths": 0.008, "birefringence_at_589_nm": 0.008, "abbe_number": 54, "onset_of_direct_absorption_at_1_per_μm_eV": 5.8, "onset_above_band_gap_eV": 0.42, "onset_of_direct_absorption_at_10_per_μm_eV": 6.83, "direct_absorption_at_589_nm_per_μm": 0, "efficiency_of_an_ideal_solar_cell_0.5_μm_thick_by_direct_absorption_percent": 0.0}, "structure": {"cell": {"a": 10.89, "b": 6.868, "c": 10.528, "beta": 111.58}, "sites": [["Lu", "4g", 0.073, 0.1617, 0.4266], ["Lu", "4g", 0.3304, 0.4053, 0.6946], ["Lu", "4g", 0.4515, 0.2533, 0.0256], ["Ge", "4g", 0.117, 0.3613, 0.8967], ["Ge", "4g", 0.2764, 0.0761, 0.229], ["O", "2e", 0, 0.5296, 0.25], ["O", "4g", 0.0549, 0.1558, 0.9488], ["O", "4g", 0.1286, 0.1426, 0.2482], ["O", "4g", 0.1461, 0.4477, 0.5128], ["O", "4g", 0.2573, 0.1122, 0.6119], ["O", "4g", 0.2597, 0.3239, 0.8623], ["O", "4g", 0.344, 0.2764, 0.1722], ["O", "4g", 0.4005, 0.0222, 0.3872], ["O", "4g", 0.4855, 0.4229, 0.6126]], "relaxed_in": "r²SCAN", "starting_structure": "a measured one from the Crystallography Open Database"}, "ground_state": {"method": "r²SCAN", "program": "dft", "energy_above_hull_meV_per_atom": 14, "magnetic_order": "none"}, "notes_on_the_results": {"notes": ["Every transition is moved up by 1.24 eV, which makes the least direct gap 5.38 eV, as in HSE06. That is also its band gap.", "The transition across r²SCAN's least direct gap, at Γ, is weak: its Kane energy 2|p|²/m is 0.38 eV, as a mean over polarisations. The first transition at that point whose mean Kane energy is 1 eV or more lies 0.60 eV higher.", "Direct absorption that is under 1 per μm, but can still matter in a thick piece, begins at the least direct gap of 5.38 eV.", "Some polarisation reaches 1 per μm at 5.58 eV, and at 5.87 eV all of them do, a spread of 0.29 eV. The first polarisation lies nearly perpendicular to the ab plane and the last along b, 90° apart.", "Up to 12 eV, the mean ε₂, smoothed, has a peak of 4.4 at 9.7 eV.", "The onsets share the error of HSE06's gap. In our tests on crystals other than halides to which it gave 4 to 6 eV, HSE06 missed 14 measured band gaps by 0.4 eV on average, nearly always too narrow, and 28 edges of absorption by as much, either way."]}, "run_times": {"this_property": ["HSE06 single point with band energies (54 atoms, 12 k-points, bands at 2 k-points): 74 s on 32 vCPUs (AMD EPYC).", "r²SCAN single point with independent-particle optics, 2 runs (54 atoms, 24 k-points): 52 s (1 k-point for the optics, 151 empty bands) and 23 min (218 empty bands) on 16 vCPUs (AMD EPYC).", "Together these used 7.0 vCPU-hours."]}}